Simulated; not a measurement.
{"formula": "BaTi3Bi4", "space_group": "Fmmm", "property": "optical response and colour of a metal", "method": {"name": "r²SCAN+rVV10", "program": "dft", "known_error": "In our tests on 21 metals, its reflectance near 633 nm missed the measured one by 4 percentage points in the median, but by 19 to 28 in copper, TiN and AuAl₂, and in an earlier test by 38 in VN."}, "notes": ["The spectrum is that of independent particles, without local fields or spin–orbit coupling. The free electrons' damping isn't calculated, but taken as 0.1 eV. The transitions between bands are smeared by 0.1 eV, and their lifetimes, which would smooth peaks and dips, are left out.", "A reflectance is a flat surface's at normal incidence, and the colour is that of its mirror reflection in daylight. They and ε are means over polarisations. The film is free-standing and has that mean ε, and the sunlight is AM1.5G. The sphere is far smaller than the wavelength, and a value for a range is a mean over photon energy. The dip is the lowest clear local minimum from 390 to 750 nm, and its place is only rough.", "The lowest plasmon is taken as the first energy at which ε₁ rises through zero with an ε₂ under 2, or under 5 if that zero is sharp. The strongest peak of energy loss can lie far higher. Over 8 eV ε₁ often grazes zero, so the plasmon can be many eV wide, and another zero could have counted. Its energy hasn't been tested against measurement."], "values": {"unscreened_plasma_energy_of_free_electrons_eV": 2.3, "least_unscreened_plasma_energy_over_polarisations_eV": 0.5, "polarisation_of_plasmon_and_onset": "along a", "lowest_plasmon_eV": 13.05, "interband_onset_eV": null, "reflectance_percent": {"450 nm": 42, "550 nm": 46, "633 nm": 54, "650 nm": 55}, "permittivity_at_633_nm": {"ε1": -0.09, "ε2": 19}, "dip_in_reflectance": {"wavelength_nm": 440, "reflectance_percent": 41}, "interband_ε2": {"0.5 eV": 8.0, "0.75 eV": 14, "1 eV": 27, "1.25 eV": 30, "1.5 eV": 31, "2 eV": 17, "3 eV": 13, "5 eV": 9.9}, "plasmonic_quality_−ε1/ε2_at_633_nm": 0.0, "colour_CIELAB": {"L*": 74, "a*": 3, "b*": 6, "C*": 6}, "sunlight_absorbed_by_an_opaque_piece_percent": 48, "daylight_through_a_10_nm_film_percent": 29, "width_of_hyperbolic_range_eV": 0.06, "absorption_of_a_small_sphere_in_water_um2_per_um3": {"400 to 700 nm": 15, "700 to 1350 nm": 3.5}, "mean_interband_ε2_from_800_to_2500_nm": 23}, "structure": {"cell": {"a": 6.041, "b": 10.419, "c": 26.507}, "sites": [["Ba", "8i", 0, 0, 0.1981], ["Ti", "8i", 0, 0, 0.4142], ["Ti", "16j", 0.25, 0.25, 0.087], ["Bi", "8h", 0, 0.3319, 0], ["Bi", "8i", 0, 0, 0.0652], ["Bi", "16m", 0, 0.165, 0.3273]], "relaxed_in": "r²SCAN+rVV10", "starting_structure": "a guess, made by putting other elements into another crystal's structure, and relaxing or resizing it with learned potentials"}, "ground_state": {"method": "r²SCAN+rVV10", "program": "dft", "energy_above_hull_meV_per_atom": 0, "magnetic_order": "none"}, "notes_on_the_results": {"notes": ["The free electrons' plasma energy is 2.30 eV (2.8 along a, 2.8 along b and 0.5 along c). The plasmon is given for light polarised along a, where the crystal conducts best. That polarisation's ε₁ first rises through zero at 0.49 eV, but with an ε₂ of 14 that is too damped to count as a plasmon. The lowest zero that is sharp, or has little loss, is the plasmon at 13.05 eV.", "Up to 8 eV, the mean ε₂ of the transitions between bands has a local peak of 32 at 1.2 eV. For light polarised along a, the ε₂ of the transitions between bands is already over 1 at 0.3 eV, the lowest energy that is looked at, so no onset is given. A clear window, in which it stays under 1 just above the plasmon, is looked for only where the plasmon lies under 5 eV.", "At 633 nm, by axis, ε is −3.9 + 17i along a, −2.7 + 19i along b and 6.4 + 20i along c. Depending on the polarisation, it reflects 56% along a, 56% along b and 49% along c, a contrast of 7 points.", "The absorption of a small sphere of it in water has no strong, clear peak between 0.5 and 5 eV, but rises to 56 μm² per μm³ by 5 eV. The sphere's plasmon needs ε₁ near −3.5 and a small ε₂.", "From 0.3 eV, the lowest energy that is looked at, to 0.36 eV the crystal is hyperbolic: ε₁ is negative for one polarisation and positive for another, and in both larger in size than ε₂. The loss matters least at 0.30 eV, where ε is −51 + 44i along a, −44 + 48i along b and 26 + 8.2i along c. Its upper end is set by the negative ε₁, and just beyond it ε is −27 + 27i along a."]}, "run_times": {"this_property": ["r²SCAN+rVV10 single point with independent-particle optics (16 atoms, 147 k-points, 262 bands, k·p interpolation between the k-points): 86 s on 16 vCPUs (AMD EPYC)."]}}